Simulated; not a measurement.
{"formula": "MnB2", "space_group": "P6/mmm", "property": "relaxed structure and ground state", "method": {"name": "BEEF-vdW", "program": "VASP 6.6.1", "in_general": "The crystal is relaxed with density functional theory in VASP, a plane-wave PAW code, using BEEF-vdW, a nonlocal van der Waals functional that was trained on molecules, solids and surfaces, with spin. DFT starts from a learned potential's guess (PET-MAD or PET-OMat) where that lies near the starting structure, and from the starting structure too where the guess goes far. A few collinear magnetic orders are tried wherever a moment survives, and the relaxation keeps the starting symmetry unless such an order lowers it. All this is at 0 K, for perfectly ordered crystals, without zero-point energy, spin–orbit coupling or a Hubbard U. VASP gives the energies, forces and stresses, and our own optimiser moves the atoms and the cell, with the stress corrected for the finite cutoff."}, "structure": {"cell": {"a": 2.999, "c": 2.979}, "sites": [["Mn", "1a", 0, 0, 0], ["B", "2d", "1/3", "2/3", 0.5]], "relaxed_in": "BEEF-vdW", "starting_structure": "a measured one from the Crystallography Open Database", "before_relaxation": {"space_group": "P6/mmm", "cell": {"a": 3.007, "c": 3.037}, "sites": [["Mn", "1a", 0, 0, 0], ["B", "2d", "1/3", "2/3", 0.5]]}}, "values": {"volume_Å3_per_atom": 7.74, "density_g_per_cm3": 5.48, "formation_energy_eV_per_atom": -0.329, "band_gap_eV": 0.0, "magnetic_order": "antiferromagnetic", "net_spin_moment_μB_per_formula_unit": 0.0, "largest_atomic_spin_moment_μB": 2.38}, "measured": ["Measured at an unlisted temperature: a = 3.007 Å and c = 3.037 Å (Acta Chemica Scandinavica, 1960; COD 9015638). The relaxed volume is 2.4% smaller."], "notes_on_the_results": {"notes": ["Relaxed MnB₂: space group P6/mmm, 3 atoms in the primitive cell, 7.74 Å³ per atom, 5.48 g/cm³", "Neighbours: Mn has 12 B at 2.28 Å and 8 Mn (2 at 2.98 and 6 at 3.00 Å). B has 3 B at 1.73 Å and 6 Mn at 2.28 Å.", "Formation energy: −0.329 eV per atom, from α-Mn (space group I-43m, taken as ferrimagnetic, unlike the real metal) and α-rhombohedral B (space group R-3m).", "Magnetism: antiferromagnetic, with no net moment. Spins are opposed in all of the Mn–Mn pairs at 2.98 Å and in none at 3.00 Å. The spins form alternating (001) layers, 3.0 Å apart. The moments within atomic spheres, whose radii are about 0.4 of each atom's shortest bond and so grow with it, are Mn ±2.38 μB.", "This is the lowest state found from 14 collinear starts. On the structure relaxed from parallel spins, rougher runs with fewer k-points give the states these energies in meV per Mn, by the share of Mn–Mn pairs that are opposed: this order (all at 2.95 Å, none at 2.98 Å and none at 5.17 Å), −86; half at 2.95 Å, none at 2.98 Å and none at 5.17 Å, −17.7; parallel (1.8 μB on Mn), 0; none at 2.95 Å, 1/3 at 2.98 Å and 2/3 at 5.17 Å (1.8 μB on Mn), +67. With each relaxed and with the full k-points, this state lies 90 meV per Mn below parallel spins. The list leaves out further states, from +163 up.", "Band gap (BEEF-vdW): none, so it is a metal. Its electrons could fill whole bands, but these overlap the next by at least 0.84 eV. The density of states at the Fermi level, averaged over about 0.1 eV, is 0.16 per eV per atom."]}, "run_times": {"this_calculation": ["VASP, BEEF-vdW single point, 21 runs: from 9 s (3 atoms, 11×11×11 k-mesh, light settings) to 1.7 min (12 atoms, 432 k-points, spin-polarised, light settings) on 16 vCPUs, summing to 14 min.", "The learned potential PET-OMat, finite-difference Hessian to precondition DFT's relaxation, 7 runs: from 8 s (6 atoms) to 10 s (3 atoms) on 4 vCPUs, summing to 60 s.", "VASP, BEEF-vdW relaxation, 7 runs (spin-polarised): from 38 s (3 atoms, 10×10×10 k-mesh, 2 steps) to 2.6 min (3 atoms, 18×18×18 k-mesh, 3 steps) on 16 vCPUs, summing to 12 min.", "VASP, BEEF-vdW single point with band energies (6 atoms, 1,183 k-points, bands at 844 k-points, spin-polarised): 4.1 min on 16 vCPUs (AMD EPYC).", "Together these used 8.2 vCPU-hours."]}}